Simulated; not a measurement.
{"formula": "Fe3TiSn2(PO4)6", "space_group": "R3", "property": "lattice thermal conductivity", "of": {"temperature_K": 600}, "method": {"name": "the phonons' Boltzmann equation by relaxation times, with three-phonon and isotope scattering but none by spins, and wave-like tunnelling between branches, on forces from r²SCAN+U", "program": "The DFT code and phono3py 4.13, with our own scripts for the force constants", "known_error": "In our tests near 300 K, some in PBEsol, crystals that were too anharmonic for this method or had imaginary modes came out at 0.3 to 4 times the measured value."}, "notes": ["The crystal is taken as perfectly ordered, and any mixing of its elements on one kind of site, as in a solid solution, would usually lower the conductivity, and greatly if their masses differ widely.", "The forces are those of the antiferromagnetic state that was calculated, at 0 K. Heat that the spins carry is left out, and so is their scattering of phonons. That scattering would lower the lattice's part, above all where the spins are disordered. In our test at 300 K, MnF₂, MnO and MnTe, and NiO and Fe₂O₃ with a U, came out at 0.7 to 1.4 times their measured conductivities, but Cr₂O₃ at 3.4 times.", "An element's sites are numbered in the order in which the structure lists them.", "Wavevectors q are in the reciprocal axes of the conventional cell.", "The values leave out spin–orbit coupling.", "The remaining notes are on the crystal's structure and ground state.", "In our tests on oxides, the gap in r²SCAN with a U missed measured ones by 0.5 eV on average, and was about as often too wide as too narrow.", "r²SCAN+U can choose the wrong magnetic order, or give one to a crystal that really has none."], "caution": "Some of these results are doubtful; see the notes after them.", "values": {"conductivity_W_per_m_K": null}, "structure": {"cell": {"a": 8.529, "c": 22.103}, "sites": [["Fe", "3a", 0, 0, 0], ["Fe", "3a", 0, 0, 0.197], ["Fe", "3a", 0, 0, 0.4968], ["Ti", "3a", 0, 0, 0.7015], ["Sn", "3a", 0, 0, 0.3489], ["Sn", "3a", 0, 0, 0.8607], ["P", "9b", 0.0449, 0.3756, 0.2642], ["P", "9b", 0.04, 0.662, 0.7617], ["O", "9b", -0.0006, 0.1989, 0.5385], ["O", "9b", 0.0524, 0.8351, 0.0404], ["O", "9b", 0.045, 0.8433, 0.7535], ["O", "9b", 0.0052, 0.1769, 0.2659], ["O", "9b", 0.1371, 0.6733, 0.8208], ["O", "9b", 0.1613, 0.4672, 0.3195], ["O", "9b", 0.1789, 0.4699, 0.6013], ["O", "9b", 0.1561, 0.6597, 0.0965]], "relaxed_in": "r²SCAN+U (U = 2.5 eV on Fe and 1.4 eV on Ti)", "starting_structure": "a calculated one from the Materials Project"}, "ground_state": {"method": "r²SCAN+U", "program": "dft", "energy_above_hull_meV_per_atom": 79, "magnetic_order": "antiferromagnetic"}, "notes_on_the_results": {"notes": ["The conductivity isn't settled, since the fitted force constants give imaginary phonons, among them one of 62i cm⁻¹ at q = (0, 0, 3/2) (in the Brillouin zone of R3), with 84% of its kinetic energy on O (17% on O1 and 15% on O2). That may be the fit's error or a real instability.", "With the imaginary modes simply left out, phono3py gives 1.1 W/(m K) at 600 K, as a mean over directions. That is by relaxation times and tunnelling, and without four-phonon scattering. It may be far off, and counts as no value. In our test in DFT, five real crystals with modes of up to 110i cm⁻¹ came out at 0.3 to 1.9 times their measured conductivities.", "In its harmonic spectrum, by frozen waves, a mode at Γ or on the zone's boundary is too soft, beside the calculation's noise, to be sure of its frequency or that it's real."]}, "run_times": {"this_property": ["Drawing of randomly displaced supercells: 14 s on 4 vCPUs (AMD EPYC).", "r²SCAN+U single point, 52 runs (spin-polarised): from 97 s (216 atoms, 2 k-points) to 28 min (360 atoms, 2 k-points) on 16 vCPUs, summing to 6.7 h.", "PBEsol+U single point, 4 runs (72 atoms, spin-polarised): from 9 s (16 k-points) to 6.1 min (128 k-points) on 16 vCPUs, summing to 7.7 min.", "PBEsol+U search for the lowest filling of the orbitals (72 atoms, 4 k-points, spin-polarised, light settings): 1.7 min on 4 vCPUs (Intel Xeon).", "PBEsol+U relaxation (72 atoms, 25 k-points, spin-polarised, 9 steps): 75 s on 16 vCPUs (Intel Xeon).", "PBEsol+U single point with band energies, 2 runs (72 atoms, 49 k-points, spin-polarised): 69 s (bands at 3 k-points) and 3.6 min (bands at 51 k-points) on 16 vCPUs (Intel Xeon).", "phono3py, harmonic phonons, after a fit of force constants to given forces (36 atoms, 225 q-points): 12 min on 16 vCPUs (AMD EPYC).", "phono3py, phonon Boltzmann transport by relaxation times with three-phonon scattering, after a fit of force constants to given forces (36 atoms, 225 q-points): 18 min on 16 vCPUs (AMD EPYC).", "Together these used 120 vCPU-hours."]}}